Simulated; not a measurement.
{"formula": "Fe7Ga3", "space_group": "C2/m", "property": "magnetic ground state among collinear orders", "method": {"name": "r²SCAN", "program": "dft", "known_error": "On metals of V to Ni other than oxides and halides in our tests, it told rightly whether a magnet has a net moment or is an antiferromagnet in 82 of 96, made strong magnets' net moments 14% too large on average, and gave moments to 13 of 22 that have no magnetic order. Its competing phases and elements may have used one too. Put on one zero, their energies agreed within 0.13 meV per atom in nine of ten, but about one magnetic run in fifty ended in another state."}, "notes": ["The moments are spins alone, and a site's is that within a sphere whose radius is about 0.4 of its atom's shortest bond.", "A label such as Fe1 counts that element's sites, in the structure's order.", "Moments that are too large can reverse the polarisation's sign, as they do in iron.", "r²SCAN puts the magnetic metals Cr, Fe and Co too low in energy beside many of their compounds, so one that has been made can seem unstable, most of all where that element is among its competing phases.", "In our tests r²SCAN made most magnetic metals' net moments too large, a few by over half. A weak moment can be several times too large, and even a large one may not be real."], "caution": "Some of these results are doubtful; see the notes after them.", "values": {"magnetic_order": "ferromagnetic", "kind_of_order_is_decided_in_this_method": true, "net_moment_μB_per_formula_unit": 17.72, "magnetisation_T": 1.67, "site_moments_μB": {"Fe1": 2.72, "Fe2": 2.69, "Fe3": 2.68, "Fe4": 2.69, "Ga1": -0.13, "Ga2": -0.11}, "spin_polarisation_at_fermi_level_percent": -20, "list_of_orders": [{"order": "parallel spins", "energy_meV_per_magnetic_atom": 0}, {"order": "spins opposed in none of the Fe3–Fe4 pairs at 2.56 Å, none of the Fe1–Fe3 pairs at 2.58 Å, none of the Fe2–Fe4 pairs at 2.59 Å, none of the Fe2–Fe3 pairs at 2.61 Å and all of the Fe2–Fe4 pairs at 2.64 Å", "energy_meV_per_magnetic_atom": 58}, {"order": "spins opposed in none of the Fe3–Fe4 pairs at 2.56 Å, none of the Fe1–Fe3 pairs at 2.58 Å, none of the Fe2–Fe4 pairs at 2.59 Å, all of the Fe2–Fe3 pairs at 2.61 Å and none of the Fe2–Fe4 pairs at 2.64 Å", "energy_meV_per_magnetic_atom": 106}, {"order": "spins opposed in all of the Fe3–Fe4 pairs at 2.56 Å, all of the Fe1–Fe3 pairs at 2.58 Å, none of the Fe2–Fe4 pairs at 2.59 Å, none of the Fe2–Fe3 pairs at 2.61 Å and none of the Fe2–Fe4 pairs at 2.64 Å", "energy_meV_per_magnetic_atom": 149}]}, "structure": {"cell": {"a": 13.772, "b": 3.43, "c": 5.352, "beta": 102}, "sites": [["Fe", "2a", 0, 0, 0], ["Fe", "4i", 0.1973, 0, 0.6004], ["Fe", "4i", 0.3992, 0, 0.191], ["Fe", "4i", 0.4028, 0, 0.6968], ["Ga", "2c", 0, 0, 0.5], ["Ga", "4i", 0.1977, 0, 0.1176]], "relaxed_in": "r²SCAN", "starting_structure": "a calculated one from the Open Quantum Materials Database"}, "ground_state": {"method": "r²SCAN", "program": "dft", "energy_above_hull_meV_per_atom": 18}, "notes_on_the_results": {"notes": ["By their coarse meshes of k-points, the list's energies can be several meV off.", "The polarisation is averaged over about 0.1 eV, and is negative since it favours the minority spin.", "This is the lowest state found from 43 collinear starts. The list's distances and energies, per Fe, are from rougher runs with fewer k-points, on the structure to which parallel spins first relaxed. With the two compared states relaxed and with the full k-points, the best other state lies 46 meV per Fe higher. The list leaves out further states, from +138 up."]}}